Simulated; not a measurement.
{"formula": "IrCuB", "space_group": "Fdd2", "property": "Bader charges", "method": {"name": "r²SCAN, with Bader's analysis of the density", "program": "our DFT code", "known_error": "In our tests on over 100 crystals, our DFT code's and VASP's mean charges of an element differed by 0.01 e in the median, and by about 0.3 e at most, in perchlorates, where our DFT code's match a calculation with all the electrons."}, "notes": ["A Bader charge is not an oxidation state: in a salt it's usually smaller, and in an alloy it also counts how the atoms share the space.", "Our own script averages the atoms' charges, and gives any maximum of the density on a bond between two like atoms of a non-metal or metalloid to those atoms.", "Electrons between the atoms, as in an electride, count as an atom's unless the density has a maximum there.", "The values leave out spin–orbit coupling."], "structure": {"cell": {"a": 8.679, "b": 9.938, "c": 6.507}, "sites": [["Ir", "16b", 0.0155, 0.1369, 0], ["Cu", "16b", 0.0853, 0.1144, 0.5874], ["B", "16b", 0.0594, 0.2323, 0.2733]], "relaxed_in": "r²SCAN", "starting_structure": "a measured one from the Crystallography Open Database"}, "values": {"mean_charges_e": {"Ir": -0.54, "Cu": 0.35, "B": 0.19}, "mean_basin_volumes_Å3": {"Ir": 16.8, "Cu": 11.7, "B": 6.6}}, "ground_state": {"method": "r²SCAN", "program": "our DFT code", "energy_above_hull_meV_per_atom": 0, "magnetic_order": "none"}, "run_times": {"this_property": ["Our DFT code, r²SCAN single point with Bader charges (12 atoms, 9×9×9 k-mesh): 19 s on 16 vCPUs (AMD EPYC)."]}}